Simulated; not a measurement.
{"formula": "AgZn5Al6", "space_group": "Cmmm", "property": "relaxed structure and formation energy", "method": {"name": "r²SCAN", "program": "dft", "known_error": "On alloys and other crystals with few anions or none in our tests, it missed measured formation enthalpies by 0.05 eV per atom and volumes by 1.5% on average. Its competing phases and elements may have used any of our builds. Put on one zero, their energies agreed within 0.13 meV per atom in nine of ten, but about one magnetic run in fifty ended in another state."}, "notes": ["A learned potential took the relaxation's first steps, and DFT finished it. No distortion of lower symmetry was looked for, except any that an order of spins or orbitals brings, so the crystal may be unstable against one.", "The hull is built from a list of measured and predicted phases of these elements, in the same method. Most of those were relaxed by a learned potential and then loosely by DFT, which in a few left the potential's cell as it was.", "In our tests the cohesive energies of 22 transition metals missed by 0.4 eV per atom on average, and a compound carries its elements' errors in proportion.", "The states at the Fermi level are averaged over about 0.1 eV.", "A label such as Zn1 counts that element's sites, in the structure's order.", "The formation energy is relative to fcc Ag, hcp Zn and fcc Al.", "Our list of phases has no other structure of this formula, so none was compared."], "values": {"formation_energy_eV_per_atom": 0.048, "energy_above_hull_meV_per_atom": 63, "cohesive_energy_eV_per_atom": 2.6, "band_gap_eV": 0.0, "states_at_fermi_level_per_eV_per_atom": 0.29, "unenhanced_sommerfeld_coefficient_mJ_per_K2_per_mol_of_atoms": 0.68, "density_g_per_cm3": 5.3, "volume_Å3_per_atom": 15.57, "magnetic_order": "none", "dimensions_of_bonding": 3, "is_polar": false, "nearest_neighbours_Å": {"Zn–Al": 2.77, "Ag–Al": 2.81}, "neighbours": {"Ag": "8 Al (4 at 2.81 and 4 at 2.82 Å) and 4 Zn at 2.84 Å [cuboctahedron]", "Zn1": "8 Al (4 at 2.77 and 4 at 2.81 Å) and 4 Zn at 2.81 Å [cuboctahedron]", "Zn2": "8 Al (2 at 2.77, 4 at 2.79 and 2 at 2.84 Å), 2 Zn at 2.78 Å and 2 Ag at 2.84 Å [cuboctahedron]", "Zn3": "8 Al (2 at 2.77 and 6 at 2.79 Å) and 4 Zn (2 at 2.81 and 2 at 2.83 Å) [cuboctahedron]", "Al1": "6 Zn (4 at 2.77 and 2 at 2.84 Å), 2 Ag at 2.82 Å and 4 Al at 2.83 Å [cuboctahedron]", "Al2": "7 Zn (1 at 2.77, 5 at 2.79 and 1 at 2.81 Å), 4 Al (2 at 2.80 and 2 at 2.83 Å) and 1 Ag at 2.81 Å [cuboctahedron]"}, "shortest_distances_of_other_pairs_Å": {"Ag–Ag": 3.98}, "lowest_mixture_of_other_formulas": [{"formula": "AgZn5", "space_group": "P-62m", "share_of_atoms": 0.5, "formation_energy_eV_per_atom": -0.032, "structure_is_from": "OQMD"}, {"formula": "Al", "share_of_atoms": 0.5}], "energy_above_that_mixture_meV_per_atom": 63}, "structure": {"cell": {"a": 3.98, "b": 11.969, "c": 7.845}, "sites": [["Ag", "2a", 0, 0, 0], ["Zn", "2d", 0, 0, 0.5], ["Zn", "4i", 0, 0.3313, 0], ["Zn", "4j", 0, 0.3338, 0.5], ["Al", "4l", 0, 0.5, 0.2538], ["Al", "8n", 0, 0.1677, 0.2501]], "relaxed_in": "r²SCAN", "before_relaxation": {"source": "a calculated one from the Alexandria database", "space_group": "C2/m", "cell": {"a": 4.018, "b": 12.171, "c": 7.945, "beta": 92.57}, "sites": [["Ag", "2a", 0, 0, 0], ["Zn", "2c", 0, 0, 0.5], ["Zn", "4g", 0, 0.3317, 0], ["Zn", "4h", 0, 0.3339, 0.5], ["Al", "4i", 0.4965, 0, 0.7465], ["Al", "8j", 0.0026, 0.1673, 0.251]]}}, "notes_on_the_results": {"notes": ["The crystal's relaxation began in space group C2/m with 12 atoms in the primitive cell, and ended within 0.03 Å of the higher symmetry of space group Cmmm.", "No lower state came from starting with parallel spins."]}, "run_times": {"relaxation_and_ground_state": ["The learned potential PET-MAD, first guess at the structure, which DFT may not use (12 atoms): 15 s on 4 vCPUs (AMD EPYC).", "r²SCAN single point, 4 runs (12 atoms): from 9 s (162 k-points, light settings) to 16 s (162 k-points, spin-polarised, light settings) on 4 vCPUs (AMD EPYC), summing to 52 s.", "r²SCAN single point (12 atoms, 540 k-points): 9 s on 16 vCPUs (AMD EPYC).", "r²SCAN relaxation, 3 runs (12 atoms): from 13 s (240 k-points, 7 steps) to 14 s (540 k-points, 4 steps) on 16 vCPUs (AMD EPYC), summing to 40 s.", "r²SCAN single point with band energies (12 atoms, 240 k-points, bands at 217 k-points): 12 s on 16 vCPUs (AMD EPYC).", "Together these used 21 vCPU-minutes."]}}